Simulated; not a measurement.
{"title": "Dissociative adsorption, on bare α-Al₂O₃(0001): SiH(NMe₂)₃ dissociates at its bond to NMe₂", "sort": "dissociative adsorption", "process": "Steps of this sort occur in chemical vapour and atomic layer deposition. These molecules and this surface are one of many combinations that were calculated for comparison, and need not be a working process.", "equation": "SiH(NMe₂)₃ → SiH(NMe₂)₂* + NMe₂*", "notation": "A star marks what is bound to the surface. NMe₂ is dimethylamido.", "surface": "bare α-Al₂O₃(0001)", "molecules": ["SiH(NMe₂)₃, tris(dimethylamino)silane (3DMAS)"], "series": [{"series": "on several surfaces: SiH(NMe₂)₃ dissociates at its bond to NMe₂", "what_changes": "the surface", "here": "bare α-Al₂O₃(0001)"}, {"series": "on bare α-Al₂O₃(0001): SiHL₃ dissociates at its bond to L", "what_changes": "the ligand L", "here": "NMe₂"}, {"series": "on bare α-Al₂O₃(0001): a precursor of Si dissociates at its bond to NMe₂", "what_changes": "the rest of the precursor", "here": "SiH(NMe₂)₃"}], "method": {"slab": "The slab was cut from the bulk crystal, with 4 Al–O₃–Al layers, of which the lowest is held. Its back is bare and relaxed. The cell has r²SCAN+rVV10's own lattice constants. For this record DFT relaxed all but the 35 held atoms of the slab's 140 (Al₅₆O₈₄), in a periodic cell of 12.58 by 12.58 Å at 120° (1.37 nm²) that is 25 Å high. Any DFT that went into making the slab beforehand, as for its lattice constants, was done in our DFT code, another plane-wave PAW code.", "dft": "Plane-wave PAW DFT in VASP 6.6.1, with a cutoff of 500 eV, the Γ point alone, Gaussian smearing of 0.01 eV and a dipole correction. Each gas is one molecule in a box, at the same cutoff. The PAW datasets are VASP's Al, C_GW_new, H_GW, N_GW_new, O_GW_new and Si, whose projectors are applied in real space on slabs. Structures were converged on r²SCAN+rVV10's own forces, to 0.03 eV/Å unless a doubt says otherwise, by our optimiser, in which a learned potential only chooses the next point. Each energy is then a single point from a fresh start, with its total moment held at a whole number. Where a closed shell on a slab had orbitals that polarise easily, or a narrow gap, a start with opposed moments was tried too, and a triplet if that won, if the gap was narrow or, in r²SCAN+rVV10, if one atom had filled and empty levels close together. A molecule with a small gap was tried at other total moments. Other methods began from r²SCAN+rVV10's moments, and on a slab kept an open shell's total. The lowest state is given, and that search can miss a lower one. The values in HSE06-D3(BJ), rev-vdW-DF2 and RPBE are such single points on r²SCAN+rVV10's structures, and not those methods' own minima or saddles. RPBE has no dispersion term, so can put a state that dispersion binds, as it does a large adsorbed molecule, far too high. Short launches in RPBE start each run, seed its spins, and print the charges of r²SCAN+rVV10's orbitals, which they then hold still. Their energies and forces, of which VASP can warn, aren't used.", "search": "Paths were searched with the potential PET-MAD (PET-MAD-S 1.6, learned from r²SCAN without spin), with D3(BJ) added. From 6 choices of reacting atoms it relaxed 248 poses with the bonds half made, tried to climb from 37 of them to saddles, and drove the bonds from 20 other starts, and found 12 paths, repeats included. The choices were of these sorts: with the molecule's Si brought to an O atom bonded to three Al, and its N to an Al atom bonded to three O, across the bond between those; with the molecule's Si brought to an O atom bonded to three Al, and its N to an Al atom bonded to three O. A second learned potential made 174 further searches for saddles and relaxed 200 poses of the adsorbed gas. 6 of the lowest paths were then tried in DFT. The record gives one that runs downhill from the gas if there is one, and otherwise the lowest, preferring those without side reactions. Each saddle has a negative curvature in DFT, and was followed down on both sides. A lower path, or another reaction altogether, may exist. Any barrier between the gas and the path's start wasn't searched for in DFT.", "zero_point_terms": "They are harmonic, from the vibrations of 19 atoms at and around the reacting bonds, with all the others held. Each is for r²SCAN+rVV10's own states, and needn't suit a method whose value is between others. None is given for a value whose free molecule isn't wholly among those atoms. DFT's are from central differences of 0.03 Å, which soften the turning of an X–H, so that a free H₂'s or HF's reads up to about 200i cm⁻¹. "}, "known_errors": ["This sort of step missed our check against measurements. Against 2 measured activation energies of water's and methanol's sticking on Si(001), with zero-point terms added, r²SCAN+rVV10 was off by 0.45 eV on average (123% of their mean size), and too low in each. On the same structures the error was 0.27 eV (74%) in HSE06-D3(BJ), 0.33 eV (92%) in rev-vdW-DF2, 0.15 eV (40%) in RPBE. An apparent activation energy of sticking is only a rough measure of the saddle's energy from the gas. No precursor was checked. These checks, and any counts of repeated searches, are from calculations in our DFT code, another code. On our DFT code's structures for 81 cases, VASP's barriers and energies differed from that code's by a mean 0.016 eV in r²SCAN+rVV10 (1.4% of their mean size), by 0.009 eV or less in HSE06-D3(BJ) and RPBE (under 1%), and by 0.031 eV in rev-vdW-DF2 (3%). In the 38 quickest of 64 cases that were repeated whole, r²SCAN+rVV10's values differed by a median 0.013 eV (1%). But three of those searches ended with another path or site, and had values up to fourfold, or 1.5 eV, apart.", "In 97 random steps of this kind, searched with one potential, a second search with twice the tries found a path more than 0.1 eV lower, or one with no barrier, in 16, where barriers averaged 0.9 eV. Three slower ones hadn't ended, and neither search can find a mechanism that wasn't among its routes.", "In our DFT code, a finer k-mesh moved barriers and reaction energies by under 0.01 eV on average (under 1%), and by 0.17 eV at most.", "Energies are electronic ones, extrapolated to no smearing, with no zero-point, thermal or entropy terms and no spin–orbit coupling. They hold for this slab and coverage, and the slab's size wasn't varied for this case."], "reacting_bonds": {"site_and_mechanism": "with the molecule's Si brought to an O atom bonded to three Al, and its N to an Al atom bonded to three O, across the bond between those", "bonds_to_form": ["Si141–O125", "N144–Al138"], "bonds_to_break": ["Si141–N144"], "bonds_free_to_break_or_stay": ["O125–Al138"]}, "outcome": "One saddle was found on the path.", "values": [{"quantity": "barrier", "definition": "The energy of the saddle less that of the adsorbed complex. The path itself starts 0.13 eV above the latter, and no barrier between those two was calculated.", "eV": {"r²SCAN+rVV10": 0.55, "HSE06-D3(BJ)": 0.56, "rev-vdW-DF2": 0.46, "RPBE": 0.59}, "agreement": "The slab's 3 methods with dispersion span 0.10 eV, or 18% of r²SCAN+rVV10's value.", "zero_point_term_to_add_eV": {"r²SCAN+rVV10": -0.02}}, {"quantity": "saddle's energy from the gas", "definition": "The energy of the saddle less that of the reactants apart. It's negative where the saddle lies below the gas's level.", "eV": {"r²SCAN+rVV10": -1.97, "HSE06-D3(BJ)": -2.1, "rev-vdW-DF2": -1.8, "RPBE": 0.32}, "agreement": "The slab's 3 methods with dispersion agree on the sign, and span 0.30 eV, or 15% of r²SCAN+rVV10's value. RPBE, without dispersion, has the opposite sign to r²SCAN+rVV10."}, {"quantity": "reverse barrier", "definition": "The energy of the saddle less that of the path's end.", "eV": null, "withheld_because": ["The path's end isn't the equation's product, since Si141–N144 formed again as it relaxed."]}, {"quantity": "adsorption energy", "definition": "The energy of the adsorbed complex less that of the reactants apart. It's negative where the gas binds, before it reacts. Only places near the reacting sites were searched.", "eV": {"r²SCAN+rVV10": -2.53, "HSE06-D3(BJ)": -2.66, "rev-vdW-DF2": -2.27, "RPBE": -0.27}, "agreement": "The slab's 3 methods with dispersion agree on the sign, and span 0.39 eV, or 15% of r²SCAN+rVV10's value. RPBE, without dispersion, has the same sign as r²SCAN+rVV10."}, {"quantity": "reaction energy", "definition": "The energy of the path's end less that of the reactants apart. It's negative where the step releases energy. The product is the minimum in which this path ends, and may not be the lowest.", "eV": null, "withheld_because": ["The path's end isn't the equation's product, since Si141–N144 formed again as it relaxed."]}, {"quantity": "reaction energy to the lowest product found", "definition": "The same equation's energy, to the lowest product of a separate search over sites and conformers, which a learned potential proposed and DFT relaxed. No path to that product was calculated. This case's series take this value. Its route or site, before it relaxed: with the molecule's Si brought to an O atom bonded to three Al, and its N to an Al atom bonded to three O. In it O125 is bonded to Si141, Al138, Al111 and Al104; Al134 is bonded to O121, O113, O132 and N153; Si141 is bonded to H142, N162, O125 and N144; N153 is bonded to C152, C154 and Al134. The surface has also rebuilt (O82–Al138, O89–Al138 and O97–Al138 formed), which the value includes.", "eV": {"r²SCAN+rVV10": -3.02, "HSE06-D3(BJ)": -3.27, "rev-vdW-DF2": -2.78, "RPBE": -0.91}, "agreement": "The slab's 3 methods with dispersion agree on the sign, and span 0.49 eV, or 16% of r²SCAN+rVV10's value. RPBE, without dispersion, has the same sign as r²SCAN+rVV10."}], "rate_constants": {"about": "log₁₀ of rates in s⁻¹ over one saddle at one site, by harmonic transition-state theory. Each takes its method's energies, and r²SCAN+rVV10's quantum vibrations of the atoms that the zero-point terms cover, with those under 50 cm⁻¹ raised to that. The spread is that of the methods with dispersion. It isn't the whole error, since tunnelling, other paths, anharmonic motion and the other atoms' entropy are left out. None is given where a barrier is too low for the theory, or from a molecule that the method binds by under 3kT. They haven't been checked against measurements, and aren't rates of growth or etching.", "tables": [{"of": "From the adsorbed complex over the saddle. The molecule can desorb instead, so this doesn't rank gases by how readily they react.", "rates": [{"celsius": 100, "log10_per_second": {"r²SCAN+rVV10": 5.5, "HSE06-D3(BJ)": 5.4, "rev-vdW-DF2": 6.7, "RPBE": 5.0}, "spread_in_decades": 1.3}, {"celsius": 200, "log10_per_second": {"r²SCAN+rVV10": 7.0, "HSE06-D3(BJ)": 7.0, "rev-vdW-DF2": 8.0, "RPBE": 6.6}, "spread_in_decades": 1.0}, {"celsius": 300, "log10_per_second": {"r²SCAN+rVV10": 8.0, "HSE06-D3(BJ)": 8.0, "rev-vdW-DF2": 8.8, "RPBE": 7.7}, "spread_in_decades": 0.8}, {"celsius": 400, "log10_per_second": {"r²SCAN+rVV10": 8.7, "HSE06-D3(BJ)": 8.7, "rev-vdW-DF2": 9.4, "RPBE": 8.5}, "spread_in_decades": 0.7}]}]}, "notes": ["HSE06-D3(BJ)'s exact exchange is on VASP's coarser grid (PRECFOCK = Fast). "], "states": {"about": "All of these are r²SCAN+rVV10's, unless a key names another method. An atom's number is its place in the cell, and a bonded neighbour is any atom within about 1.3 times the sum of the covalent radii, which at a saddle can be a mere contact. Energies count from the surface before the step, with any arriving gas far away. An imaginary wavenumber is from DFT's curvature along a direction that the optimiser's model gave, so its size is roughly a lower limit. A slab's gap and edges are those of the whole thin slab at its k-points, surface states and underside included, so they aren't the material's own. Where a molecule has no bound empty level, its LUMO is a state of its box. The dipole is the whole cell's, and is positive where its positive end is on top. Bader's charges are from VASP's smooth valence density, in basins that critic2 found, and in tests lay up to 0.23 e from those of our DFT code (about 6% of Si's, and 10% of H's). ", "in_order": [{"state": "the surface before the step", "is": "a minimum", "lengths_Å": {"O125–Al138": 1.69}, "bonded_neighbours_Å": {"O125": "Al138 1.69, Al111 1.80, Al104 1.89", "Al138": "O117 1.69, O129 1.69, O125 1.69, Al75 3.17"}, "bader_charges_e": {"O125": -1.64, "Al138": 2.45}, "gap_eV": {"r²SCAN+rVV10": 5.36, "HSE06-D3(BJ)": 6.16}, "band_edges_from_the_vacuum_eV": {"r²SCAN+rVV10": {"highest_filled": -6.7, "lowest_empty": -1.34}, "HSE06-D3(BJ)": {"highest_filled": -7.44, "lowest_empty": -1.28}}, "dipole_e_Å": -0.02}, {"state": "the arriving gas", "is": "a molecule of SiC₆H₁₉N₃", "lengths_Å": {"Si141–N144": 1.71}, "bonded_neighbours_Å": {"Si141": "H142 1.49, N144 1.71, N162 1.72, N153 1.72", "N144": "C145 1.45, C143 1.45, Si141 1.71"}, "bader_charges_e": {"Si141": 2.98, "N144": -1.55}, "homo_lumo_gap_eV": {"r²SCAN+rVV10": 4.68, "HSE06-D3(BJ)": 5.06}}, {"state": "the adsorbed complex", "is": "a minimum off the path, the lowest that was found with the gas whole, which may lie at another site", "energy_eV": -2.53, "lengths_Å": {"Si141–N144": 1.85, "N144–Al138": 2.02, "N153–Al139": 2.07}, "bonded_neighbours_Å": {"Al138": "O125 1.71, O129 1.72, O117 1.73, N144 2.02", "Al139": "O118 1.70, O130 1.71, O126 1.74, N153 2.07", "Si141": "H142 1.49, N162 1.70, N153 1.84, N144 1.85", "N144": "C145 1.50, C143 1.50, Si141 1.85, Al138 2.02", "N153": "C152 1.50, C154 1.51, Si141 1.84, Al139 2.07"}, "bader_charges_e": {"Al138": 2.46, "Al139": 2.46, "Si141": 2.92, "N144": -1.56, "N153": -1.53, "sum over the atoms from the gas": 0.04}, "gap_eV": {"r²SCAN+rVV10": 4.85, "HSE06-D3(BJ)": 5.44}, "dipole_e_Å": 0.94, "other_bonds_since_the_reactants": "Al139–N153 formed"}, {"state": "the path's start", "is": "a minimum", "energy_eV": -2.4, "lengths_Å": {"Si141–O125": 3.22, "N144–Al138": 2.04, "Si141–N144": 1.84, "O125–Al138": 1.71}, "other_bonds_since_the_reactants": "Al139–N153 formed"}, {"state": "the saddle", "is": "a saddle", "energy_eV": -1.97, "lengths_Å": {"Si141–O125": 2.31, "N144–Al138": 1.93, "Si141–N144": 1.89, "O125–Al138": 1.78}, "angles_deg": {"N144–Si141–O125": 74, "Al138–O125–Si141": 93, "Si141–N144–Al138": 102, "O125–Al138–N144": 87}, "bonded_neighbours_Å": {"O125": "Al138 1.78, Al111 1.87, Al104 2.19", "Al138": "O117 1.72, O129 1.72, O125 1.78, N144 1.93", "Si141": "H142 1.50, N162 1.73, N144 1.89, N153 1.92", "N144": "C145 1.48, C143 1.49, Si141 1.89, Al138 1.93"}, "bader_charges_e": {"O125": -1.61, "Al138": 2.46, "Si141": 2.88, "N144": -1.55, "sum over the atoms from the gas": -0.02}, "gap_eV": {"r²SCAN+rVV10": 4.62, "HSE06-D3(BJ)": 5.36}, "dipole_e_Å": 0.61, "other_bonds_since_the_reactants": "Al139–N153 formed"}, {"state": "the path's end", "is": "a minimum", "lengths_Å": {"Si141–O125": 1.7, "N144–Al138": 1.85, "Si141–N144": 2.23, "O125–Al138": 1.86}, "bonded_neighbours_Å": {"O125": "Si141 1.70, Al138 1.86, Al111 2.02", "Al138": "O129 1.72, O117 1.72, O125 1.86, N144 1.85", "Si141": "H142 1.48, O125 1.70, N162 1.74, N153 2.01, N144 2.23", "N144": "C145 1.46, C143 1.47, Al138 1.85, Si141 2.23"}, "bader_charges_e": {"O125": -1.66, "Al138": 2.46, "Si141": 2.94, "N144": -1.5, "sum over the atoms from the gas": 0.03}, "gap_eV": {"r²SCAN+rVV10": 4.06, "HSE06-D3(BJ)": 4.77}, "dipole_e_Å": 0.38, "other_bonds_since_the_reactants": "Al139–N153 formed, and Al104–O125 parted"}]}, "structures": {"about": "Positions in Å of the reacting groups and the atoms that hold them, with the vacuum along +z. The slab is periodic in its plane, so two bonded atoms may be printed a cell apart. The minima and saddles are r²SCAN+rVV10's.", "the path's start": "Al104 10.76 2.07 11.43; Al111 8.09 1.57 11.68; O117 11.39 -1.08 12.64; O125 9.59 1.17 12.55; O129 8.61 -1.52 12.64; Al138 9.86 -0.43 13.11; Al139 9.00 4.01 13.08; Si141 8.94 1.63 15.67; H142 9.60 1.86 16.98; C143 11.33 0.46 15.30; N144 9.87 0.16 15.06; C145 9.51 -1.01 15.92; H146 11.50 0.74 16.35; H147 11.66 1.24 14.62; H148 11.91 -0.43 15.06; H149 8.49 -1.33 15.71; H150 9.62 -0.77 16.99; H151 10.20 -1.82 15.67; C152 8.04 4.17 15.62; N153 9.14 3.36 15.00; C154 10.45 3.92 15.45; H155 7.07 3.81 15.26; H156 8.16 5.21 15.31; H157 8.08 4.13 16.72; H158 10.52 4.96 15.11; H159 11.26 3.38 14.97; H160 10.54 3.88 16.54; C161 6.47 0.21 15.43; N162 7.35 1.17 16.06; C163 6.74 1.75 17.25; H164 6.93 -0.28 14.57; H165 5.54 0.71 15.09; H166 6.15 -0.54 16.16; H167 6.35 0.94 17.89; H168 7.46 2.32 17.83; H169 5.89 2.40 16.99", "the saddle": "Al104 10.78 2.11 11.42; Al111 8.08 1.57 11.74; O117 11.40 -1.09 12.58; O125 9.47 1.19 12.92; O129 8.59 -1.54 12.62; Al138 9.88 -0.53 13.14; Al139 8.99 4.06 13.04; Si141 9.13 1.51 15.18; H142 9.82 1.75 16.49; C143 11.48 0.08 15.33; N144 10.04 -0.15 15.02; C145 9.52 -1.15 15.98; H146 11.59 0.39 16.38; H147 11.89 0.85 14.67; H148 12.03 -0.84 15.16; H149 8.54 -1.50 15.68; H150 9.47 -0.73 16.99; H151 10.21 -2.00 15.98; C152 8.12 4.12 15.59; N153 9.20 3.40 14.86; C154 10.51 3.91 15.35; H155 7.14 3.75 15.26; H156 8.18 5.18 15.34; H157 8.22 4.01 16.67; H158 10.61 4.97 15.08; H159 11.32 3.37 14.86; H160 10.59 3.80 16.44; C161 6.62 0.07 15.24; N162 7.54 1.08 15.70; C163 7.08 1.59 16.99; H164 6.99 -0.52 14.41; H165 5.63 0.52 14.93; H166 6.34 -0.60 16.06; H167 6.84 0.75 17.65; H168 7.85 2.18 17.48; H169 6.18 2.22 16.88", "the path's end": "Al104 10.86 2.16 11.28; Al111 8.06 1.55 11.76; O117 11.37 -1.08 12.54; O125 9.35 1.10 13.24; O129 8.57 -1.57 12.62; Al138 9.88 -0.68 13.29; Al139 8.99 4.08 13.05; Si141 9.30 1.52 14.89; H142 10.54 1.78 15.64; C143 11.47 -0.50 15.56; N144 10.07 -0.55 15.13; C145 9.32 -1.44 16.01; H146 11.54 -0.11 16.59; H147 12.05 0.15 14.91; H148 11.92 -1.50 15.53; H149 8.33 -1.66 15.60; H150 9.18 -0.99 17.01; H151 9.84 -2.39 16.14; C152 7.77 4.05 15.42; N153 9.05 3.52 14.87; C154 10.17 4.21 15.53; H155 6.93 3.47 15.03; H156 7.64 5.09 15.12; H157 7.77 4.01 16.52; H158 10.06 5.29 15.42; H159 11.12 3.92 15.06; H160 10.22 3.97 16.60; C161 6.73 0.35 15.42; N162 7.87 1.15 15.79; C163 7.83 1.56 17.18; H164 6.94 -0.33 14.61; H165 5.85 0.99 15.12; H166 6.37 -0.22 16.28; H167 7.82 0.69 17.85; H168 8.72 2.15 17.44; H169 6.95 2.17 17.41"}, "run_times": ["search for the step's paths with the learned potential PET-MAD and D3(BJ) (169 atoms): 13,064 s on 16 vCPUs (AMD EPYC).", "first guesses at the step's saddles with the learned potential PET-MAD and D3(BJ) (169 atoms): 697 s on 16 vCPUs (AMD EPYC).", "searches for saddles and their ends with a learned potential, and not DFT, 3 runs (169 atoms): 31 to 519 s each on one shared H100.", "turning groups about their bonds, with no energies: 4 s on 4 vCPUs (AMD EPYC).", "relaxations with a learned potential, and not DFT, 2 runs (169 atoms): 37 to 77 s each on one shared H100.", "checks of the proposed structures with the learned potential PET-MAD and D3(BJ), 2 runs (169 atoms): 30 to 382 s each on 8 vCPUs (AMD EPYC, Intel Xeon).", "r²SCAN+rVV10 relaxation in VASP, with the learned potential PET-MAD choosing the steps, 9 runs (140 to 169 atoms): 319 to 875 s each on 32 vCPUs (AMD EPYC, Intel Xeon).", "r²SCAN+rVV10 single point in VASP, after a rough start in RPBE, 12 runs (140 to 169 atoms): 265 to 605 s each on 32 vCPUs (AMD EPYC, Intel Xeon).", "r²SCAN+rVV10 relaxation of a molecule in VASP, with the learned potential PET-MAD choosing the steps (29 atoms): 1,168 s on 8 vCPUs (AMD EPYC).", "r²SCAN+rVV10 single point of a molecule in VASP, after a rough start in RPBE (29 atoms): 243 s on 8 vCPUs (Intel Xeon).", "r²SCAN+rVV10 search for saddles and their ends in VASP, with the learned potential PET-MAD choosing the steps (169 atoms): 9,747 s on 32 vCPUs (AMD EPYC).", "search for the lowest product with the learned potential PET-MAD and D3(BJ) (169 atoms): 745 s on 16 vCPUs (AMD EPYC).", "rev-vdW-DF2 single point in VASP, after a rough start in RPBE, 5 runs (140 to 169 atoms): 244 to 367 s each on 16 vCPUs (AMD EPYC).", "RPBE single point in VASP, after a rough start in RPBE, 5 runs (140 to 169 atoms): 214 to 349 s each on 16 vCPUs (AMD EPYC, Intel Xeon).", "HSE06-D3(BJ) single point in VASP, after a rough start in RPBE, 5 runs (140 to 169 atoms): 458 to 1,052 s each on 32 vCPUs (AMD EPYC, Intel Xeon).", "rev-vdW-DF2 single point of a molecule in VASP, after a rough start in RPBE (29 atoms): 4,608 s on 8 vCPUs (AMD EPYC).", "RPBE single point of a molecule in VASP, after a rough start in RPBE (29 atoms): 1,524 s on 8 vCPUs (AMD EPYC).", "HSE06-D3(BJ) single point of a molecule in VASP, after a rough start in RPBE (29 atoms): 166 s on 8 vCPUs (Intel Xeon).", "r²SCAN+rVV10 force constants by finite differences in VASP, 4 runs (140 to 169 atoms): 3,448 to 16,476 s each on 32 vCPUs (AMD EPYC, Intel Xeon).", "r²SCAN+rVV10 force constants by finite differences in VASP (29 atoms): 8,255 s on 8 vCPUs (Intel Xeon)."]}